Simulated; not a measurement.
{"formula": "CaNiRu", "space_group": "Imma", "property": "plasma frequency and Fermi velocity", "method": {"name": "r²SCAN", "program": "The DFT code and BoltzTraP2 26.3.1", "known_error": "In our tests on 28 metals, its plasma frequencies missed the measured ones by 13% in the median and were mostly too high, most of all in the magnets Fe and FeSn, at 1.7 and 2.6 times the measured."}, "notes": ["BoltzTraP2 interpolated the bands from 320 irreducible k-points. The sums over the Fermi surface are at 300 K, without spin–orbit coupling. The plasma frequency is Drude's, unscreened. All electrons are taken to have one mean free path λ, which isn't calculated. Correlations that make electrons heavier are left out.", "These are the figures of the magnetic order that is given, and can change much with that order."], "caution": "The crystal's structure or ground state is in some doubt; see the notes after the results.", "values": {"plasma_frequency_eV": 4.69, "rms_fermi_velocity_1e5_m_per_s": 4.25, "resistivity_times_mean_free_path_1e-16_ohm_m2": 10.8, "lowest_plasma_frequency_eV": 3.13, "highest_plasma_frequency_eV": 6.31, "resistivity_times_mean_free_path_along_best_axis_1e-16_ohm_m2": 6.64, "resistivity_times_mean_free_path_along_worst_axis_1e-16_ohm_m2": 20.2, "spin_polarisation_of_current_percent": 28}, "structure": {"cell": {"a": 4.941, "b": 5.317, "c": 7.553}, "sites": [["Ca", "4e", 0, 0.25, 0.6213], ["Ni", "4a", 0, 0, 0], ["Ru", "4c", 0.25, 0.25, 0.25]], "relaxed_in": "r²SCAN", "starting_structure": "a calculated one from the Alexandria database"}, "ground_state": {"method": "r²SCAN", "program": "dft", "energy_above_hull_meV_per_atom": 36, "magnetic_order": "ferromagnetic", "kind_of_order_is_decided_in_this_method": false}, "notes_on_the_results": {"notes": ["The plasma frequency is 6.31 eV along a, 4.05 along c and 3.13 along b, with a root mean square of 4.69.", "The resistivity times λ is 6.64 × 10⁻¹⁶ Ω m² along a, 12.8 along c and 20.2 along b, with a harmonic mean of 10.8.", "The mean plasma frequency is 3.76 eV for the majority spin and 2.81 eV for the minority spin, which add in squares. In these sums the two spins have 0.24 and 0.54 states per eV and atom, with root-mean-square velocities of 6.14 and 3.05 × 10⁵ m/s. With one relaxation time, the current's spin polarisation is 28%, in favour of the majority spin.", "The remaining notes are on the crystal's structure and ground state.", "The magnetic order is undecided, since the lowest states are too close to rank with confidence. DFT often gives a metal weak moments that the real one lacks, so this one's may not be real."]}, "run_times": {"this_property": ["r²SCAN single point with band energies, 3 runs (6 atoms, 10×10×10 k-mesh, spin-polarised): from 19 s (bands at 130 k-points) to 21 s (bands at 320 k-points) on 16 vCPUs (AMD EPYC), summing to 60 s.", "BoltzTraP2, band interpolation and Boltzmann transport, 2 runs (6 atoms, 13 bands): 10 s (130 irreducible k-points) and 12 s (320 irreducible k-points) on 4 vCPUs (AMD EPYC).", "Together these used 17 vCPU-minutes."]}}